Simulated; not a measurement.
{"formula": "Be2GeSiAs4", "space_group": "I-4", "property": "point defect", "of": {"defect": "Ge on Si's site"}, "method": {"name": "HSE06 supercell at one k-point, with the atoms held where r²SCAN left them after a search in PBEsol, and corrected for its size", "program": "VASP 6.6.1, with our DFT code for the band gap and the permittivities, and pydefect 0.10.1 for the correction", "known_error": "This sort of defect wasn't checked systematically, but donors' levels deeper than 0.1 eV were 0.3 eV from measured ones on average, and anion vacancies' 0.5 eV."}, "notes": ["Charges from +2 to −2 were calculated, in a supercell of 48 atoms whose images lie 10.0 Å apart. There, at one mean-value k-point, away from Γ, VASP relaxed 15 defect structures with PBEsol, and then, with r²SCAN, the best at each charge that the defect held. A relaxation stops, often at its first step in the second functional, once it is predicted to gain under 4 meV more in the first or 8 meV in the second, and that gain is counted. One that runs out of steps may have up to 50 meV left. The size correction (after Kumagai and Oba) uses a static permittivity of 11.3 to 11.6 by axis.", "VASP then ran HSE06 on one of the defect's structures and on the perfect cell, with the atoms held. Those are the states that were stable in r²SCAN or might become so, and the hybrid hasn't tested any other charge. The valence-band top is the perfect cell's highest level, moved by r²SCAN's step from its k-point to the true top, and the gap of 1.3 eV is HSE06's by our DFT code.", "An electron that might trap itself beside it wasn't sought. Only the nearest neighbours are listed, so longer bonds may be left out."], "values": {"host_band_gap_eV": 1.26, "stable_charges": [0], "transition_levels": []}, "structure": {"cell": {"a": 5.367, "c": 10.745}, "sites": [["Be", "2a", 0, 0, 0], ["Be", "2c", 0, 0.5, 0.25], ["Ge", "2b", 0, 0, 0.5], ["Si", "2d", 0, 0.5, 0.75], ["As", "8g", 0.2274, 0.2441, 0.1273]], "relaxed_in": "r²SCAN", "starting_structure": "a calculated one from the Open Quantum Materials Database"}, "ground_state": {"method": "r²SCAN", "program": "our DFT code", "energy_above_hull_meV_per_atom": 0, "magnetic_order": "none"}, "notes_on_the_results": {"notes": ["The defect is neutral at every Fermi level, with no level found in the gap. No positive state was found to be stable in the gap. No negative state was found to be stable in the gap.", "Counting from the valence-band top, the study from r²SCAN's energies, in the same gap, has no level in the gap.", "At a charge of 0, it has 4 As at 2.43 Å, where Si had 4 As at 2.37 Å.", "The remaining notes are on the crystal's structure and ground state.", "At its size, the gap in r²SCAN is typically 20 to 40% too narrow, by our tests, and can be under half the real one."]}, "run_times": {"this_property": ["Our DFT code, r²SCAN single point (8 atoms, 75 k-points): 5 s on 4 vCPUs (AMD EPYC).", "Our DFT code, HSE06 single point with band energies (8 atoms, 5×5×5 k-mesh, bands at 2 k-points): 59 s on 16 vCPUs (AMD EPYC).", "Our DFT code, r²SCAN single point with band energies (8 atoms, 128 k-points, bands at 4 k-points): 10 s on 4 vCPUs (AMD EPYC).", "Our DFT code, r²SCAN DFPT Γ-point phonons, permittivity and Born charges with their ground state (8 atoms, 128 k-points, 432-point k-mesh for the density and further k-points of its own for the field's response): 75 s on 16 vCPUs (AMD EPYC).", "pydefect, finite-size charge corrections, 12 runs: 2 s each on 4 vCPUs (AMD EPYC), summing to 24 s.", "Its runs, timed or not, include those on the perfect crystal, and the semilocal search for the defect's structures."]}}